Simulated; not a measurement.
{"formula": "C16H12O9", "space_group": "P-1", "property": "orbital make-up of the electronic states", "method": {"name": "r²SCAN+rVV10, with Löwdin's projections of the states", "program": "our DFT code", "known_error": "In our tests on 61 crystals, our DFT code and VASP agreed within 0.05 eV on a centre and 1 point on a share nine times in ten, but another choice of orbitals often changes a share by 10 to 60% of itself, and typically moves a centre by 0.1 eV, or by 0.3 for an early metal's d and 0.7 for a metal's p."}, "notes": ["Our DFT code projects the states on free atoms' orbitals, made orthogonal by Löwdin's method, and our own script averages over energy, so counts and shares are approximate.", "A shell's centre is the mean energy of the middle 80% of its filled states, over all its element's atoms, and its marks are the means around their 10% and 90% points. Its count includes its share of the bonds, so a formally empty shell has one too.", "Energies are from the valence-band top, and states are counted down to −12 eV. A shell may have gaps between its marks, so its centre is a mean and needn't be a level. Weight in a distant band can pull a mark far out, and the centre too.", "The shares of the highest filled and the lowest empty state are means over any states that are degenerate with them. Those within 0.3 eV can differ, since a flatter band nearby can outweigh that state.", "The rest of the states lies in shells that aren't named, such as most elements' outer s, or in no orbital, as between the atoms.", "The remaining notes are on the crystal's structure and ground state.", "In a crystal of molecules, the gap in r²SCAN+rVV10 was typically 35 to 45% narrower than by G₀W₀ in our tests."], "caution": "Some of these results are doubtful; see the notes after them.", "values": {"filled_shells": {"C 2p": {"electrons_per_atom": 2.6, "centre_eV": -4.8, "lower_mark_eV": -9.7, "upper_mark_eV": -0.8}, "H 1s": {"electrons_per_atom": 0.5, "centre_eV": -6.32, "lower_mark_eV": -10.3, "upper_mark_eV": -2.9}, "O 2p": {"electrons_per_atom": 4.7, "centre_eV": -3.95, "lower_mark_eV": -8.6, "upper_mark_eV": -1.1}}, "shares_within_0.3_eV_of_the_valence_band_top_percent": {"C 2p": 89, "O 2p": 10, "the rest": 1}, "shares_within_0.3_eV_of_the_conduction_band_bottom_percent": {"C 2p": 80, "O 2p": 16, "the rest": 4}, "shares_of_the_highest_filled_state_percent": {"C 2p": 88, "O 2p": 11, "the rest": 1}, "shares_of_the_lowest_empty_state_percent": {"C 2p": 79, "O 2p": 15, "the rest": 5}}, "structure": {"cell": {"a": 6.69, "b": 11.115, "c": 11.223, "alpha": 117.16, "beta": 100.69, "gamma": 92.58}, "sites": [["C", "2i", 0.0433, 0.4758, 0.2015], ["C", "2i", 0.0585, 0.7031, 0.221], ["C", "2i", 0.0995, 0.2717, 0.7103], ["C", "2i", 0.1156, 0.4988, 0.7281], ["C", "2i", 0.1291, 0.577, 0.1762], ["C", "2i", 0.1332, 0.3455, 0.163], ["C", "2i", 0.185, 0.3719, 0.6858], ["C", "2i", 0.2068, 0.5984, 0.6929], ["C", "2i", 0.2424, 0.7391, 0.7826], ["C", "2i", 0.2567, 0.552, 0.5651], ["C", "2i", 0.3012, 0.5508, 0.1062], ["C", "2i", 0.3152, 0.8319, 0.7439], ["C", "2i", 0.3324, 0.6436, 0.5268], ["C", "2i", 0.3446, 0.9793, 0.8498], ["C", "2i", 0.3582, 0.7841, 0.6133], ["C", "2i", 0.4173, 0.8795, 0.5636], ["H", "2i", 0.0643, 0.0378, 0.1812], ["H", "2i", 0.1292, 0.7798, 0.2017], ["H", "2i", 0.1494, 0.1769, 0.0035], ["H", "2i", 0.1565, 0.1745, 0.6764], ["H", "2i", 0.2288, 0.1663, 0.2363], ["H", "2i", 0.2184, 0.7777, 0.8856], ["H", "2i", 0.23, 0.444, 0.4921], ["H", "2i", 0.3097, 0.352, 0.6335], ["H", "2i", 0.3651, 0.6054, 0.426], ["H", "2i", 0.3647, 0.9984, 0.1524], ["H", "2i", 0.457, 0.608, 0.0116], ["H", "2i", 0.4639, 0.1032, 0.5719], ["O", "2i", 0.0707, 0.256, 0.0321], ["O", "2i", 0.1979, 0.0264, 0.8995], ["O", "2i", 0.2102, 0.073, 0.2251], ["O", "2i", 0.2444, 0.3259, 0.25], ["O", "2i", 0.349, 0.6402, 0.0666], ["O", "2i", 0.3912, 0.4515, 0.0881], ["O", "2i", 0.3882, -0.0001, 0.6187], ["O", "2i", 0.4758, 0.9471, 0.104], ["O", "2i", 0.4973, 0.8253, 0.4558]], "relaxed_in": "r²SCAN+rVV10", "starting_structure": "a measured one from the Crystallography Open Database"}, "ground_state": {"method": "r²SCAN+rVV10", "program": "our DFT code", "energy_above_hull_meV_per_atom": 159, "magnetic_order": "none"}, "notes_on_the_results": {"notes": ["What a shell has below the lowest energy that is counted, as in the 2s bands of N, O and F, is left out, so its count can be short. That limit may run through a band here, so the marks and centres of H 1s may depend on it.", "The remaining notes are on the crystal's structure and ground state.", "Its volume ends 7% smaller than in the measured structure from which it began. The calculation leaves out thermal and zero-point expansion."]}, "run_times": {"this_property": ["Our DFT code, r²SCAN+rVV10 single point with density of states (74 atoms, 36 k-points, 324-point k-mesh for the density of states): 4.8 min on 16 vCPUs (Intel Xeon)."]}}